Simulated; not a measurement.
{"series": "Guests put into the same voids of amorphous Pd₈₀Si₂₀, in which only the guest changes", "guest": "Zn", "host": "amorphous Pd₈₀Si₂₀", "what": "One extra Zn atom, put in turn into each cell's roomiest void and the roomiest that lies 4.5 Å or more from that, and the lowest way that was found out of the place in which it comes to rest. That can be the site of a host atom, which it has pushed away. These are single hops, often uphill or with neighbours moving too, and not a path across the film.", "method": "Plane-wave PAW DFT in our DFT code, in neutral cells at the host's own lattice, with a Gaussian smearing of 0.1 eV and no vibrational terms. r²SCAN relaxed the atoms to about 0.025 eV/Å, and ran climbing-image elastic bands to 0.06, at the one k-point (¼, ¼, ¼) and without the program's default test that a top has only one unstable direction. Its energies are single points with a search for lower electronic states, on a shifted 2×2×2 mesh, with a smooth cutoff centred on 510 eV, and are extrapolated to no smearing. PBEsol and RPBE have the same structures, scaled to the host's volume in that functional, with no relaxation or search of their own, so a very low barrier can come out negative. They start from r²SCAN's state, or for a foreign guest from V to Ni afresh, with a moment on it.", "search": "The learned potential PET-MAD-S 1.6 let the guest fall, up to six times, to any lower state that it found within 2 Å or behind a barrier under 0.3 eV. It then pulled it in up to 16 directions until it rested in a well 2 Å or more away, and relaxed up to six of those paths. r²SCAN ran up to four of the lowest. From r²SCAN's start, another learned potential then made bands to up to 32 points around the guest, and r²SCAN ran up to three of the lowest. Where r²SCAN met a lower start, both searches proposed again from there, for up to six rounds in all. r²SCAN's lowest band from the last start that moves the guest 1.8 Å or more is given, with any that ends in a well preferred. In 1 of the voids a like guest's result pointed to a much lower path or site, so its path, or its whole structure with this guest in its place, was tried too, with more rounds from any lower start. ", "definitions": "The solution energy is the cell's with the guest, less the host's and that of an atom of the guest's element. Where the host relaxed to a lower state once the guest was taken out, that state is the reference (host_settled_by_eV). The barrier is the path's top over its start, and the top over the element is the sum of those two. Any settling of the glass along the path counts in its top and end. An element's reference is its crystal, relaxed in each functional: hexagonal close-packed Zn. A rate is (kT/h) exp(−barrier/kT), with that prefactor assumed, for a guest that is already at the start. It ignores the hop back, and so is no rate of diffusion. Neighbours lie within 0.45 Å of the sum of the two covalent radii. Charges and volumes are Bader's, and are null where the program warned of unstable basins at or beside the guest, and for Be, whose charges proved erratic. Moments are Hirshfeld's, and in a host that is otherwise no magnet a small one on the cell alone may be an artefact. atoms_near lists those within 3.6 Å of the guest, by their x, y and z from it in Å. band is at the one k-point, and gives each image's distance of the guest from its start in Å, and its energy in eV. Of the other bands, an unfinished one was usually stopped as too high, so its top is no saddle, and one to no well ends under 0.05 eV below its top. band's_warnings are the program's own codes. estimated_change_at_a_relaxed_volume_eV comes from the pressures and the bulk modulus, and isn't included in any value.", "lab_check": "This missed its check. In 16 scored cases in Pd–Cu–Si and Fe–Ni–B glasses, the main method's mean barrier was on average 58% from the measured activation energy of diffusion (as tabulated by Faupel et al., Rev. Mod. Phys., 2003), and too low in all, where our mark was 25%. So these single hops' barriers and rates shouldn't be taken for those of long-range diffusion. Changes between guests in one glass were off by a mean of 0.84 eV, or 95% of their measured size, and 29 of the 45 over 0.3 eV had the right sign. No solution energy was checked.", "known_errors": "Sites differ, so in nitrides and carbides a case's mean solution energy has a standard error of about 0.24 eV (34% of its typical size), and its mean barrier one of 0.23 eV (18%). In other hosts those are 0.16 eV (26%) and 0.18 eV (16%). A missed path leaves a barrier too high, and a missed site leaves a solution energy too high and usually its barrier too low. A settling of the glass that no run exposed counts as binding, and leaves a solution energy too low. The later rounds of the search lowered the first round's top by over 0.1 eV in 161 of 791 voids. In 5% of hops the motion across the top is chiefly the host's, so the barrier of the guest's own step may differ. In 15 cases, a search twice as hard from another seed moved 90 solution energies by a mean of 0.24 eV (31% of their mean size): 22 down and 14 up by over 0.1 eV, and at worst by 2.0. It moved 88 barriers by a mean of 0.29 eV (22% of their mean size): 22 down and 24 up by over 0.1 eV, and at worst by 2.5. It moved those 15 cases' mean barriers by a mean of 0.16 eV (12% of their mean size). Going from the one k-point to the mesh moved 1309 barriers of voids and vacancies by a mean of 0.05 eV (5% of their mean size), and a 3×3×3 mesh then moved 16 voids' barriers by a mean of 0.02 eV (1% of their mean size). VASP's r²SCAN, on the same structures, differed from 23 barriers by a mean of 0.005 eV (0.5% of their mean size). The test of a top's order left 13 voids' barriers unchanged, 12 of them in metallic glasses. Three more, in trial cells of nitrides, gave no comparison, as the repeat found a lower start. No larger cell was tried.", "the_host": {"cells": "3 periodic cells with no surface, chosen from four or five for a low energy and no strong Bragg peak, though so small a cell can be partly ordered or demixed. Learned potentials quenched them from the melt (NEP89, under 1 GPa, at about 2 and 8 K/ps). The learned PET-MAD-S 1.6 annealed each briefly and kept whichever of 490 or more local disturbances, swaps of unlike atoms among them, lowered it, and r²SCAN relaxed it to about zero stress. Such a glass can still settle further, and a deposited film can be more porous, less pure or crystalline.", "atoms_in_a_cell": {"Pd": 80, "Si": 20}, "in_r²SCAN_without_spin": {"density_g_cm3": 10.2, "one_cell's_rough_bulk_modulus_GPa": 170, "states_at_the_Fermi_level_per_eV_and_atom": 0.42, "mean_Bader_charges_e": {"Pd": -0.27, "Si": 1.08}}}, "over_the_voids": {"solution_energy_eV": {"count": 6, "mean": {"r²SCAN": -0.42, "PBEsol": -0.43, "RPBE": -0.37}, "r²SCAN's_range": [-0.66, -0.06], "r²SCAN's_standard_error": 0.11, "methods'_agreement_beyond_0.05_eV": {"on_each_member's_sign": {"agree": 5, "disagree": 0, "too_close_to_tell": 1}, "on_each_pair's_order": {"agree": 12, "disagree": 0, "too_close_to_tell": 3}}}, "barrier_eV": {"count": 6, "mean": {"r²SCAN": 0.67, "PBEsol": 0.71, "RPBE": 0.6}, "r²SCAN's_range": [0.37, 1.03], "r²SCAN's_standard_error": 0.1, "methods'_agreement_beyond_0.05_eV": {"on_each_member's_sign": {"agree": 6, "disagree": 0}, "on_each_pair's_order": {"agree": 11, "disagree": 3, "too_close_to_tell": 1}}}, "top_over_the_element_eV": {"count": 6, "mean": {"r²SCAN": 0.25, "PBEsol": 0.28, "RPBE": 0.23}, "r²SCAN's_range": [0.01, 0.47], "r²SCAN's_standard_error": 0.08, "methods'_agreement_beyond_0.05_eV": {"on_each_member's_sign": {"agree": 4, "disagree": 0, "too_close_to_tell": 2}, "on_each_pair's_order": {"agree": 9, "disagree": 2, "too_close_to_tell": 4}}}}, "voids": [{"cell": 1, "solution_energy_eV": {"r²SCAN": -0.06, "PBEsol": -0.07, "RPBE": -0.02}, "barrier_eV": {"r²SCAN": 0.37, "PBEsol": 0.47, "RPBE": 0.31}, "top_over_the_element_eV": {"r²SCAN": 0.31, "PBEsol": 0.4, "RPBE": 0.29}, "end_over_start_eV": {"r²SCAN": 0.06, "PBEsol": 0.13, "RPBE": 0.01}, "log10_of_the_hop's_rate_per_s": {"100 °C": {"r²SCAN": 7.9, "PBEsol": 6.5, "RPBE": 8.7, "spread": 2.2}, "400 °C": {"r²SCAN": 10.4, "PBEsol": 9.6, "RPBE": 10.8, "spread": 1.2}}, "in_r²SCAN": {"start's_distance_from_the_void_Å": 0.9, "at_the_start": {"neighbours": {"Pd": {"count": 9, "shortest_Å": 2.37, "mean_Å": 2.63}, "Si": {"count": 1, "shortest_Å": 2.57, "mean_Å": 2.57}}, "charge_e": 0.54, "volume_Å³": 10.4, "moment_μB": 0.0, "atoms_near": "Pd -0.34 2.28 0.53; Pd -1.96 -0.55 -1.39; Pd 0.35 -2.25 -1.06; Pd 0.76 0.40 2.40; Si 2.17 -1.28 0.49; Pd -1.99 -0.24 1.72; Pd 1.81 -0.18 -1.92; Pd 2.56 1.16 0.23; Pd -0.35 1.68 -2.25; Pd 0.06 -2.25 1.74; Si -1.93 -2.23 0.41; Si -0.25 -0.73 -3.04; Si 1.16 3.19 -0.97"}, "host_atoms_displaced_over_1_Å_at_the_start": {}, "rise_in_the_cell's_pressure_on_insertion_GPa": 1.66, "estimated_change_at_a_relaxed_volume_eV": {"solution_energy": -0.08, "barrier": -0.04}, "at_the_top": {"neighbours": {"Pd": {"count": 8, "shortest_Å": 2.38, "mean_Å": 2.63}}, "charge_e": 0.54, "volume_Å³": 11.4, "moment_μB": 0.0, "atoms_near": "Pd -0.74 -1.65 -1.55; Pd 1.42 1.61 1.07; Pd -1.35 1.70 1.25; Pd 1.33 1.28 -1.81; Pd -0.47 -0.72 2.45; Pd -2.56 -0.91 0.38; Si -0.44 -2.58 0.97; Pd -2.12 0.85 -1.65; Si 1.35 -1.05 -2.40; Pd 1.70 -2.49 -0.37; Pd 2.33 -0.21 2.72"}, "moving_most_across_the_top": "the guest", "at_the_end": {"neighbours": {"Pd": {"count": 9, "shortest_Å": 2.44, "mean_Å": 2.64}, "Si": {"count": 1, "shortest_Å": 2.63, "mean_Å": 2.63}}, "charge_e": 0.51, "volume_Å³": 10.8, "moment_μB": 0.0}, "jump_Å": 3.05, "neighbours_left_behind": 7, "other_atoms_that_moved_over_1_Å": [], "band": [[0.0, 0.0], [0.1, 0.06], [0.3, 0.21], [0.9, 0.21], [1.5, 0.3], [1.7, 0.34], [2.3, 0.3], [2.8, 0.12], [3.0, 0.02], [3.0, -0.01]], "other_bands'_tops_eV": ["0.34", "0.35", "0.96 (unfinished)", "1.05 (unfinished)"], "moved_with_spin": false, "rise_in_the_cell's_pressure_from_start_to_top_GPa": 0.44}}, {"cell": 1, "solution_energy_eV": {"r²SCAN": -0.66, "PBEsol": -0.63, "RPBE": -0.64}, "barrier_eV": {"r²SCAN": 1.03, "PBEsol": 1.07, "RPBE": 0.97}, "top_over_the_element_eV": {"r²SCAN": 0.37, "PBEsol": 0.44, "RPBE": 0.33}, "end_over_start_eV": {"r²SCAN": 0.53, "PBEsol": 0.42, "RPBE": 0.5}, "log10_of_the_hop's_rate_per_s": {"100 °C": {"r²SCAN": -1.0, "PBEsol": -1.6, "RPBE": -0.3, "spread": 1.3}, "400 °C": {"r²SCAN": 5.5, "PBEsol": 5.1, "RPBE": 5.9, "spread": 0.8}}, "in_r²SCAN": {"start's_distance_from_the_void_Å": 0.7, "at_the_start": {"neighbours": {"Pd": {"count": 9, "shortest_Å": 2.48, "mean_Å": 2.63}}, "charge_e": 0.53, "volume_Å³": 10.8, "moment_μB": 0.0, "atoms_near": "Pd 0.79 -2.31 0.42; Pd -1.37 2.07 0.55; Pd -1.14 0.84 -2.15; Pd 1.47 2.03 -0.70; Pd 1.04 -0.83 -2.23; Pd 1.33 1.22 1.89; Pd -1.63 -1.71 -1.15; Pd -0.86 -1.23 2.33; Pd 2.81 -0.45 -0.12; Si 1.56 -1.03 2.20; Si -2.48 0.24 1.63; Si -0.43 2.96 -1.67; Pd -3.38 0.39 -0.50"}, "host_atoms_displaced_over_1_Å_at_the_start": {"Pd": 1, "Si": 1}, "rise_in_the_cell's_pressure_on_insertion_GPa": 1.71, "estimated_change_at_a_relaxed_volume_eV": {"solution_energy": -0.08, "barrier": -0.04}, "at_the_top": {"neighbours": {"Pd": {"count": 7, "shortest_Å": 2.4, "mean_Å": 2.57}}, "charge_e": 0.54, "volume_Å³": 11.3, "moment_μB": 0.0, "atoms_near": "Pd 2.24 -0.84 0.23; Pd -0.37 2.38 -0.12; Pd -0.83 -1.39 -1.86; Pd -1.10 0.70 2.12; Pd -1.19 -2.03 0.95; Pd 1.60 1.12 -1.82; Pd 2.24 1.75 0.92; Si 1.81 -1.53 -1.93; Pd 1.60 -0.14 2.75; Si -3.06 -0.30 0.94; Pd -2.91 0.37 -1.52; Pd 0.98 -3.26 -0.32; Si -0.44 -1.26 3.21"}, "moving_most_across_the_top": "the guest", "at_the_end": {"neighbours": {"Pd": {"count": 9, "shortest_Å": 2.53, "mean_Å": 2.6}}, "charge_e": 0.52, "volume_Å³": 10.8, "moment_μB": 0.0}, "jump_Å": 2.53, "neighbours_left_behind": 4, "other_atoms_that_moved_over_1_Å": ["Pd 2.3", "Pd 1.6", "Si 1.6", "Pd 1.1"], "band": [[0.0, 0.0], [0.6, 0.36], [1.4, 0.65], [1.8, 1.03], [2.2, 0.87], [2.4, 0.69], [2.5, 0.55]], "other_bands'_tops_eV": ["1.03", "1.34", "1.82", "1.19 (to no well)", "1.37 (unfinished)"], "moved_with_spin": false, "rise_in_the_cell's_pressure_from_start_to_top_GPa": 0.37}}, {"cell": 2, "solution_energy_eV": {"r²SCAN": -0.64, "PBEsol": -0.68}, "barrier_eV": {"r²SCAN": 0.65, "PBEsol": 0.87, "RPBE": 0.56}, "top_over_the_element_eV": {"r²SCAN": 0.01, "PBEsol": 0.2, "RPBE": -0.01}, "end_over_start_eV": {"r²SCAN": -0.01, "PBEsol": 0.27, "RPBE": -0.1}, "log10_of_the_hop's_rate_per_s": {"100 °C": {"r²SCAN": 4.1, "PBEsol": 1.1, "RPBE": 5.3, "spread": 4.2}, "400 °C": {"r²SCAN": 8.3, "PBEsol": 6.6, "RPBE": 9.0, "spread": 2.4}}, "in_r²SCAN": {"start's_distance_from_the_void_Å": 0.5, "at_the_start": {"neighbours": {"Pd": {"count": 9, "shortest_Å": 2.44, "mean_Å": 2.64}, "Si": {"count": 1, "shortest_Å": 2.76, "mean_Å": 2.76}}, "charge_e": 0.53, "volume_Å³": 10.7, "moment_μB": 0.0, "atoms_near": "Pd -0.58 0.44 2.33; Pd -0.19 -2.38 -0.60; Pd -0.26 2.45 0.53; Pd -0.70 1.47 -1.99; Pd 2.27 -0.84 -1.00; Pd -2.62 0.53 0.45; Pd 2.27 1.20 0.89; Si 0.48 -0.96 -2.54; Pd 1.45 -1.73 1.66; Pd -1.96 -0.87 -1.93; Si 1.38 2.37 -1.24; Pd -2.36 -2.09 1.04; Si -0.71 -1.90 2.92"}, "host_atoms_displaced_over_1_Å_at_the_start": {"Si": 1}, "rise_in_the_cell's_pressure_on_insertion_GPa": 1.45, "estimated_change_at_a_relaxed_volume_eV": {"solution_energy": -0.06, "barrier": -0.07}, "at_the_top": {"neighbours": {"Pd": {"count": 8, "shortest_Å": 2.42, "mean_Å": 2.6}}, "charge_e": 0.53, "volume_Å³": 10.9, "moment_μB": 0.0, "atoms_near": "Pd 0.26 1.43 1.94; Pd 0.31 -2.13 -1.23; Pd 0.10 1.84 -1.73; Pd 2.05 -0.92 1.29; Pd -1.58 -0.25 -2.06; Pd -2.20 1.40 0.09; Pd -2.10 -1.61 0.37; Si 0.03 -0.87 2.68; Pd 2.60 -0.11 -1.28; Si 0.87 -0.27 -2.86; Pd 2.67 2.04 0.48; Pd -2.13 0.12 2.67; Pd -0.16 -3.03 1.69; Si 1.78 -3.04 0.26"}, "moving_most_across_the_top": "the guest", "at_the_end": {"neighbours": {"Pd": {"count": 9, "shortest_Å": 2.52, "mean_Å": 2.67}}, "charge_e": 0.54, "volume_Å³": 11.3, "moment_μB": 0.0}, "jump_Å": 2.16, "neighbours_left_behind": 4, "other_atoms_that_moved_over_1_Å": ["Pd 2.1", "Si 1.8", "Si 1.7", "Pd 1.1", "Si 1.1", "Pd 1.1", "Pd 1.0"], "band": [[0.0, 0.0], [0.1, 0.07], [0.1, 0.32], [0.5, 0.58], [0.9, 0.69], [1.4, 0.51], [1.6, 0.38], [1.7, 0.23], [1.9, 0.17], [2.2, 0.16], [2.2, 0.2]], "band's_warnings": ["neb_end_point"], "other_bands'_tops_eV": ["0.96", "0.96", "1.04", "1.14", "1.20", "1.20", "1.19 (unfinished)", "1.66 (unfinished)"], "moved_with_spin": false, "rise_in_the_cell's_pressure_from_start_to_top_GPa": 0.71}}, {"cell": 2, "solution_energy_eV": {"r²SCAN": -0.33, "PBEsol": -0.26, "RPBE": -0.28}, "barrier_eV": {"r²SCAN": 0.8, "PBEsol": 0.74, "RPBE": 0.68}, "top_over_the_element_eV": {"r²SCAN": 0.47, "PBEsol": 0.48, "RPBE": 0.4}, "end_over_start_eV": {"r²SCAN": 0.21, "PBEsol": 0.16, "RPBE": 0.13}, "log10_of_the_hop's_rate_per_s": {"100 °C": {"r²SCAN": 2.1, "PBEsol": 2.9, "RPBE": 3.7, "spread": 1.6}, "400 °C": {"r²SCAN": 7.2, "PBEsol": 7.6, "RPBE": 8.0, "spread": 0.8}}, "in_r²SCAN": {"start's_distance_from_the_void_Å": 0.4, "at_the_start": {"neighbours": {"Pd": {"count": 9, "shortest_Å": 2.37, "mean_Å": 2.64}, "Si": {"count": 1, "shortest_Å": 2.51, "mean_Å": 2.51}}, "charge_e": 0.49, "volume_Å³": 10.8, "moment_μB": 0.0, "atoms_near": "Pd -0.08 0.15 -2.37; Pd 1.01 -2.01 0.95; Pd -2.05 1.32 0.13; Si 1.09 0.04 2.26; Pd 2.57 0.31 0.30; Pd -1.23 -0.57 2.29; Pd 0.52 2.48 -0.86; Pd -2.12 -1.32 -1.14; Pd 0.07 2.16 1.84; Pd 1.95 -1.57 -1.61; Si -3.25 -0.60 0.89"}, "host_atoms_displaced_over_1_Å_at_the_start": {}, "rise_in_the_cell's_pressure_on_insertion_GPa": 1.85, "estimated_change_at_a_relaxed_volume_eV": {"solution_energy": -0.09, "barrier": 0.0}, "at_the_top": {"neighbours": {"Pd": {"count": 7, "shortest_Å": 2.47, "mean_Å": 2.55}, "Si": {"count": 1, "shortest_Å": 2.53, "mean_Å": 2.53}}, "charge_e": 0.47, "volume_Å³": 11.3, "moment_μB": 0.0, "atoms_near": "Pd -1.51 -0.30 -1.92; Pd 2.35 -0.22 0.74; Pd -0.77 2.22 -0.86; Pd 0.56 -1.99 -1.45; Si -0.23 -0.57 2.45; Pd -0.96 1.60 1.79; Pd -0.52 -2.40 1.01; Pd 1.11 0.61 -2.35; Pd 1.63 2.36 1.09; Pd -3.09 0.54 0.18"}, "moving_most_across_the_top": "Si, 4.4 Å from the guest", "at_the_end": {"neighbours": {"Pd": {"count": 8, "shortest_Å": 2.55, "mean_Å": 2.7}, "Si": {"count": 1, "shortest_Å": 2.74, "mean_Å": 2.74}}, "charge_e": 0.51, "volume_Å³": 11.9, "moment_μB": 0.0}, "jump_Å": 2.18, "neighbours_left_behind": 4, "other_atoms_that_moved_over_1_Å": ["Si 2.1", "Pd 1.9", "Pd 1.3", "Pd 1.0"], "band": [[0.0, 0.0], [0.1, 0.07], [0.2, 0.1], [0.5, 0.17], [0.9, 0.44], [1.4], [1.6, 0.47], [1.9, 0.23], [2.0, 0.12], [2.1, 0.05], [2.2, 0.01]], "other_bands'_tops_eV": ["0.70", "0.80", "0.88", "0.89", "1.03 (unfinished)"], "moved_with_spin": false, "rise_in_the_cell's_pressure_from_start_to_top_GPa": 0.0}}, {"cell": 3, "solution_energy_eV": {"r²SCAN": -0.17, "PBEsol": -0.18, "RPBE": -0.14}, "barrier_eV": {"r²SCAN": 0.48, "PBEsol": 0.3, "RPBE": 0.44}, "top_over_the_element_eV": {"r²SCAN": 0.31, "PBEsol": 0.12, "RPBE": 0.3}, "end_over_start_eV": {"r²SCAN": 0.32, "PBEsol": -0.01, "RPBE": 0.32}, "log10_of_the_hop's_rate_per_s": {"100 °C": {"r²SCAN": 6.4, "PBEsol": 8.9, "RPBE": 7.0, "spread": 2.5}, "400 °C": {"r²SCAN": 9.6, "PBEsol": 10.9, "RPBE": 9.9, "spread": 1.3}}, "in_r²SCAN": {"start's_distance_from_the_void_Å": 1.0, "at_the_start": {"neighbours": {"Pd": {"count": 9, "shortest_Å": 2.4, "mean_Å": 2.68}, "Si": {"count": 1, "shortest_Å": 2.76, "mean_Å": 2.76}}, "charge_e": 0.58, "volume_Å³": 10.6, "moment_μB": 0.0, "atoms_near": "Pd 1.13 -0.79 -1.96; Pd 0.96 1.58 1.60; Pd -1.96 -1.29 0.71; Pd 0.14 -1.05 2.48; Pd -2.24 1.52 0.07; Pd 2.37 -1.14 0.80; Pd -0.63 1.37 -2.30; Si -0.05 2.73 -0.41; Si -1.02 -2.14 -1.54; Pd 2.01 1.86 -1.08; Pd 0.29 -2.95 0.23; Si -1.82 0.72 2.27; Pd -2.66 -0.48 -1.82"}, "host_atoms_displaced_over_1_Å_at_the_start": {"Pd": 1}, "rise_in_the_cell's_pressure_on_insertion_GPa": 1.6, "estimated_change_at_a_relaxed_volume_eV": {"solution_energy": -0.08, "barrier": 0.02}, "at_the_top": {"neighbours": {"Pd": {"count": 7, "shortest_Å": 2.38, "mean_Å": 2.52}}, "charge_e": 0.51, "volume_Å³": 10.6, "moment_μB": 0.0, "atoms_near": "Pd 0.46 0.83 -2.18; Pd -1.58 1.02 1.55; Pd -1.95 -1.22 -0.89; Pd 1.85 -1.57 -0.54; Pd 1.22 0.09 2.20; Pd -0.96 -1.76 1.67; Pd 2.36 1.33 -0.03; Si 0.64 2.30 1.47; Si -0.32 -2.90 -0.44; Pd -2.39 1.37 -1.42; Pd -0.01 -1.83 -2.67; Pd -0.83 3.24 -0.11"}, "moving_most_across_the_top": "the guest", "at_the_end": {"neighbours": {"Pd": {"count": 9, "shortest_Å": 2.45, "mean_Å": 2.66}}, "charge_e": 0.53, "volume_Å³": 11.2, "moment_μB": 0.0}, "jump_Å": 2.12, "neighbours_left_behind": 4, "other_atoms_that_moved_over_1_Å": ["Pd 1.9", "Pd 1.6", "Pd 1.6", "Pd 1.5", "Pd 1.4", "Pd 1.4", "Si 1.2", "Pd 1.2"], "band": [[0.0, 0.0], [0.3, 0.18], [0.7, 0.48], [0.9, 0.55], [1.3, 0.58], [1.6], [1.8, 0.56], [1.9, 0.53], [2.0, 0.56], [2.0, 0.44], [2.1, 0.4]], "other_bands'_tops_eV": ["0.78 (unfinished)", "0.82 (unfinished)", "0.86 (unfinished)", "0.98 (unfinished)", "1.22 (unfinished)"], "moved_with_spin": false, "rise_in_the_cell's_pressure_from_start_to_top_GPa": -0.23}}, {"cell": 3, "solution_energy_eV": {"r²SCAN": -0.66, "PBEsol": -0.74, "RPBE": -0.6}, "barrier_eV": {"r²SCAN": 0.69, "PBEsol": 0.78, "RPBE": 0.64}, "top_over_the_element_eV": {"r²SCAN": 0.03, "PBEsol": 0.05, "RPBE": 0.05}, "end_over_start_eV": {"r²SCAN": 0.62, "PBEsol": 0.78, "RPBE": 0.53}, "log10_of_the_hop's_rate_per_s": {"100 °C": {"r²SCAN": 3.6, "PBEsol": 2.3, "RPBE": 4.2, "spread": 1.9}, "400 °C": {"r²SCAN": 8.0, "PBEsol": 7.3, "RPBE": 8.3, "spread": 1.0}}, "in_r²SCAN": {"start's_distance_from_the_void_Å": 2.0, "at_the_start": {"neighbours": {"Pd": {"count": 9, "shortest_Å": 2.48, "mean_Å": 2.6}}, "charge_e": 0.5, "volume_Å³": 10.9, "moment_μB": 0.0, "atoms_near": "Pd 2.27 -0.23 0.97; Pd -0.90 2.33 -0.30; Pd -1.34 -2.13 -0.18; Pd 1.02 -1.39 -1.85; Pd -2.11 0.15 1.48; Pd 0.24 1.31 2.26; Pd 0.91 1.30 -2.13; Pd -2.14 0.01 -1.67; Pd 0.15 -1.57 2.24; Si 2.68 1.45 -0.52; Si -1.12 -2.04 -2.53"}, "host_atoms_displaced_over_1_Å_at_the_start": {"Pd": 17, "Si": 7}, "rise_in_the_cell's_pressure_on_insertion_GPa": 1.41, "estimated_change_at_a_relaxed_volume_eV": {"solution_energy": -0.06, "barrier": -0.05}, "at_the_top": {"neighbours": {"Pd": {"count": 7, "shortest_Å": 2.37, "mean_Å": 2.54}}, "charge_e": 0.51, "volume_Å³": 11.5, "moment_μB": 0.0, "atoms_near": "Pd -0.59 -1.43 -1.80; Pd 1.23 -1.98 0.65; Pd -1.37 1.83 0.83; Pd 0.20 0.03 2.50; Pd 0.10 1.79 -1.78; Pd 1.52 1.93 0.61; Pd -1.33 -2.02 1.70; Pd -2.95 -0.91 -0.31; Si -2.19 0.22 2.45; Si 1.40 -2.63 -1.58; Pd -2.64 1.27 -1.98; Pd 3.25 -0.29 1.39"}, "moving_most_across_the_top": "the guest", "at_the_end": {"neighbours": {"Pd": {"count": 8, "shortest_Å": 2.45, "mean_Å": 2.58}, "Si": {"count": 1, "shortest_Å": 2.77, "mean_Å": 2.77}}, "charge_e": 0.49, "volume_Å³": 11.1, "moment_μB": 0.0}, "jump_Å": 3.1, "neighbours_left_behind": 5, "other_atoms_that_moved_over_1_Å": ["Pd 1.3", "Si 1.3", "Pd 1.1", "Pd 1.1", "Si 1.0"], "band": [[0.0, 0.0], [0.4, 0.2], [0.8, 0.37], [1.3, 0.08], [1.5, 0.0], [1.5, 0.22], [1.7, 0.52], [2.4, 0.8], [2.8, 0.75], [3.0, 0.7], [3.1, 0.69]], "other_bands'_tops_eV": ["0.81", "0.95 (unfinished)", "1.03 (unfinished)", "1.28 (unfinished)", "1.38 (unfinished)"], "moved_with_spin": false, "rise_in_the_cell's_pressure_from_start_to_top_GPa": 0.5}}], "run_times": ["a search for paths on the learned potential PET-MAD-S 1.6 (101 atoms): 3,895 s on 16 vCPUs (Intel Xeon).", "r²SCAN relaxations and elastic bands in our DFT code, for a guest in a void, 16 runs (101 atoms): 26 to 128 s each on one H100.", "searches for saddles and their ends with a learned potential, and not DFT, 7 runs (101 atoms): 40 to 102 s each on one shared H100.", "searches for lower electronic states, and single points in r²SCAN, PBEsol and RPBE, in our DFT code, 7 runs (100 to 101 atoms): 33 to 108 s each on one H100.", "a search for paths on the learned potential PET-MAD-S 1.6 (101 atoms): 1,391 s on 4 vCPUs (Intel Xeon).", "r²SCAN relaxation of an element's crystal in our DFT code (2 atoms): 9 s on 8 vCPUs (AMD EPYC).", "PBEsol relaxation of an element's crystal in our DFT code (2 atoms): 6 s on 8 vCPUs (AMD EPYC).", "RPBE relaxation of an element's crystal in our DFT code (2 atoms): 7 s on 8 vCPUs (AMD EPYC).", "searches for lower electronic states, and single points in r²SCAN, PBEsol and RPBE, in our DFT code, 2 runs (100 atoms): 31 to 34 s each on one H200."]}